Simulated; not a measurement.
{"formula": "ThFe4Sb12", "space_group": "Im-3", "property": "magnetic ground state among collinear orders", "method": {"name": "r²SCAN", "program": "dft", "known_error": "On insulators without a U in our tests, it told rightly whether a magnet has a net moment or is an antiferromagnet in 124 of 135, missed measured ordered moments by 0.4 μB on average, and gave an order to 9 of 22 that really have none. Its competing phases and elements may have used any of our builds. Put on one zero, their energies agreed within 0.13 meV per atom in nine of ten, but about one magnetic run in fifty ended in another state."}, "notes": ["The values leave out spin–orbit coupling.", "r²SCAN puts the magnetic metals Cr, Fe and Co too low in energy beside many of their compounds, so one that has been made can seem unstable, most of all where that element is among its competing phases."], "caution": "Some of these results are doubtful; see the notes after them.", "values": {"magnetic_order": "none", "kind_of_order_is_decided_in_this_method": true, "net_moment_μB_per_formula_unit": 0.0}, "structure": {"cell": {"a": 9.105}, "sites": [["Th", "2a", 0, 0, 0], ["Fe", "8c", 0.25, 0.25, 0.25], ["Sb", "24g", 0, 0.1622, 0.335]], "relaxed_in": "r²SCAN", "starting_structure": "a calculated one from the Alexandria database"}, "ground_state": {"method": "r²SCAN", "program": "dft", "energy_above_hull_meV_per_atom": 66}, "notes_on_the_results": {"notes": ["No moments survive from a start with parallel spins.", "Without spin–orbit coupling, a narrow gap in r²SCAN of a compound of Sb, Te, Hg or Tl can be too wide as well as too narrow."]}}